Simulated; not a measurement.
{"formula": "RbBS3", "space_group": "P2_1/c", "property": "point defect", "of": {"defect": "Br on S's site", "site": ["S", "4e", 0.0557, 0.6962, 0.8731]}, "method": {"name": "r²SCAN supercell at one k-point, searched from several starting structures in PBEsol, corrected for its size, and set against HSE06's band edges", "program": "VASP 6.6.1, with our DFT code for the band edges and the permittivity, and pydefect 0.10.1 for the correction"}, "notes": ["The remaining notes are on the crystal's structure and ground state.", "The gap in r²SCAN is typically 20 to 30% too narrow, by our tests."], "caution": "Some of these results are doubtful; see the notes after them.", "values": {"host_band_gap_eV": 3.47, "stable_charges": [1, -1], "further_charges_may_be_stable": true, "transition_levels": [{"charges": "+1/-1", "above_valence_band_eV": 1.44, "below_conduction_band_eV": 2.03}], "formation_energy_with_fermi_level_at_valence_band_top_eV": {"+1": 0.57, "0": 2.06, "-1": 3.46}, "formation_energy_with_fermi_level_in_mid_gap_eV": 1.72, "growth_for_these_energies": {"favours_the_defect": "most", "chemical_potentials_from_elements_at_0_K_eV": {"Br": -1.33, "S": -0.1}, "in_equilibrium_with": ["solid Rb₂B₂S₇ (structure by analogy)", "solid RbBr from the Materials Project", "solid Rb₂B₄S₇ (structure by analogy)"]}, "capture_of_a_carrier": {"charge_before": 1, "captures": "electron", "zero_phonon_line_eV": 1.98, "relaxation_energy_eV": 1.34, "mean_phonon_energy_meV": 25, "huang_rhys_factor": 53.9, "classical_barrier_to_nonradiative_capture_eV": 0.08, "emission_peak_if_radiative_eV": 0.64, "emission_width_at_300_K_eV": 0.64}}, "structure": {"cell": {"a": 7.128, "b": 11.925, "c": 5.83, "beta": 105.04}, "sites": [["Rb", "4e", 0.2412, 0.0802, 0.2976], ["B", "4e", 0.2084, 0.7317, 0.1839], ["S", "4e", 0.0557, 0.6962, 0.8731], ["S", "4e", 0.31, 0.5972, 0.348], ["S", "4e", 0.4337, 0.6772, 0.6689]], "relaxed_in": "r²SCAN", "starting_structure": "a measured one from the Crystallography Open Database"}, "ground_state": {"method": "r²SCAN", "program": "our DFT code", "energy_above_hull_meV_per_atom": 0, "magnetic_order": "none"}, "notes_on_the_results": {"notes": ["Charges from +1 to −3 were calculated, in a supercell of 60 atoms whose images lie 10.3 Å apart. There, at one mean-value k-point, away from Γ, VASP relaxed 21 defect structures with PBEsol, and then, with r²SCAN, the best at each charge that the defect held. A relaxation stops, often at its first step in the second functional, once it is predicted to gain under 4 meV more in the first or 8 meV in the second, and that gain is counted. One that runs out of steps may have up to 50 meV left. The size correction (after Kumagai and Oba) uses a static permittivity of 5.9 to 9.0 by axis. Of three sites it is on the one that is lowest at a charge of +1, by 0.44 and 0.55 eV in PBEsol. Its other charges were started only there, and on another site its levels may differ.", "Aligned by the mean electrostatic potential, HSE06's valence-band top lies 0.46 eV below r²SCAN's, and its conduction-band bottom 0.32 eV above r²SCAN's, whose gap is 2.69 eV with the supercell's settings. Unless it is said below, a deep level stays put while those edges move, so its depth changes by that edge's shift.", "The level (+1/−1) takes more than one electron at once, but there the charge 0 lies 0.05 eV higher, so near that a negative U isn't shown.", "At a charge of +1, it has 1 B at 2.08 Å, where S had 2 B at 1.90 to 1.94 Å (of which 1 B is now 3.06 Å away), and lies 0.5 Å off the site. At a charge of −1, it has 4 Rb at 3.25 to 3.43 Å, 2 B at 3.32 to 3.39 Å and 6 S at 3.50 to 3.87 Å, where S had 2 B at 1.90 to 1.94 Å, 4 S at 3.12 to 3.22 Å and 1 Rb at 3.39 Å, and lies 0.8 Å off the site, and 2 B atoms have moved 0.8 to 1.0 Å away from the defect's site. At a charge of −3, it has 4 Rb at 3.23 to 3.35 Å, 1 B at 3.36 Å and 5 S at 3.40 to 3.66 Å, where S had 2 B at 1.90 to 1.94 Å, 3 S at 3.12 to 3.22 Å and 1 Rb at 3.39 Å (of which 1 B is now 3.99 Å away), and lies 1.2 Å off the site, and 2 S atoms have moved 1.0 to 1.2 Å off their sites.", "At a charge of +1 the defect can capture an electron from the conduction-band bottom, which frees 1.98 eV. The atoms then move, by 5.1 amu^½ Å in mass-weighted distance, and give 1.34 eV to phonons, so the emission peaks at 0.64 eV. Of that relaxation, 0.20 eV is the correction for the cell's size, mostly for the ions' polarisation beyond it. The motion and its forces are only those within the cell. By the forces that set off that motion, the phonons' mean energy is 25 meV, and so the Huang–Rhys factor is 54. That makes the band 0.43 eV wide at half its height in the cold, and 0.64 eV at 300 K. The two states' parabolas cross 0.08 eV up, which is the classical barrier to capture without light. Any error in HSE06's gap passes into these energies. This capture is at the level (+1/0), 1.49 eV above the valence-band top and 1.98 eV below the conduction-band bottom. That isn't among the levels above, since the state at a charge of 0 misses being stable by 0.05 eV where it comes nearest. In that state, with one unpaired electron and 85% of the atoms' spin on two S, it has 1 B at 2.17 Å, where S had 2 B at 1.90 to 1.94 Å (of which 1 B is now 3.12 Å away), and lies 0.5 Å off the site, and one B atom has moved 0.8 Å away from the defect's site. Stiff modes rule the phonons' mean energy, so the Huang–Rhys factor is a lower bound. The electron is taken from its band's edge, though by this method it first traps itself in this crystal, by 1.38 eV, which would lower the zero-phonon line by as much. In our tests in GaN, this method's emission peaks were 0.15 to 0.9 eV too low.", "At a charge of −3 at least one starting structure didn't settle, or rearranged the whole cell, and is left out.", "At a charge of −3, but for the move of the conduction-band bottom to HSE06's, electrons are bound hardly more deeply than in the perfect crystal, if at all, and may lie on the host. So that charge isn't counted. Whether a charge more negative than −1 is stable isn't known, since that turns on an energy that this method can't give.", "These numbers aren't settled, and are only for information. With the Fermi level at the valence-band top, the formation energy came out at 5.99 eV at a charge of −2 and 8.27 eV at −3. Counted from the valence-band top, the runs put the level (−1/−3) at 2.41 eV.", "Br₂ is taken as no richer than at 1000 K and 1 bar, and all else is at 0 K. With the Fermi level less than 0.02 eV below the conduction-band bottom its energy is below zero, so it would form until it had pushed the Fermi level back.", "Only the nearest neighbours are listed, so longer bonds may be left out. HSE06 often makes so wide a gap too narrow, by a few tenths of an eV or, in the widest, by over 2 eV, so levels may lie further from one edge or both than is given, and one just inside the true gap may be missed. The edges' error also passes into the formation energies of charged states, and of those with a shallow or localised carrier."], "on_the_method": {"known_error": "Twenty donors' levels were 0.15 eV from measured ones on average, but the seven deeper than 0.1 eV were 0.4 off and the worst 1.4; formation energies were 0.5 eV off for Schottky and Frenkel pairs, nearly all in halides, and a like calculation of neutral oxygen vacancies was 0.8 eV off."}}, "run_times": {"this_property": ["Our DFT code, r²SCAN single point (20 atoms, 24 k-points): 10 s on 4 vCPUs (Intel Xeon).", "Our DFT code, HSE06 single point with band energies (20 atoms, 24 k-points, bands at 4 k-points): 93 s on 32 vCPUs (AMD EPYC).", "Our DFT code, r²SCAN single point with band energies (20 atoms, 40 k-points, bands at 4 k-points): 23 s on 4 vCPUs (AMD EPYC).", "Our DFT code, r²SCAN DFPT Γ-point phonons, permittivity and Born charges with their ground state (20 atoms, 40 k-points, further k-points of its own for the field's response): 43 s on 16 vCPUs (AMD EPYC).", "pydefect, finite-size charge corrections, 23 runs: 2 to 4 s each on 4 vCPUs, summing to 58 s.", "Its runs, timed or not, include those on the perfect crystal, and any on an element, but not those behind its hull of competing phases."]}}